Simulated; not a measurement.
{"formula": "NbS", "space_group": "I4_1md", "property": "band gap", "method": {"name": "HSE06, without phonons or spin–orbit coupling", "program": "dft", "known_error": "In our tests HSE06 closed several narrow gaps, of up to 0.3 eV, and an optical one of 0.75 eV. A zero can also be false where the real crystal has a lower symmetry."}, "notes": ["The calculation keeps the crystal's symmetry, so it could miss a gap that needs orbitals or charges to order, or atoms to pair."], "structure": {"cell": {"a": 3.323, "c": 11.313}, "sites": [["Nb", "4a", 0, 0, 0], ["S", "4a", 0, 0, 0.4209]], "relaxed_in": "r²SCAN", "starting_structure": "a calculated one from the Alexandria database"}, "values": {"band_gap_eV": 0.0}, "ground_state": {"method": "r²SCAN", "program": "dft", "energy_above_hull_meV_per_atom": 71, "band_gap_eV": 0.0, "magnetic_order": "none"}, "run_times": {"this_property": ["HSE06 single point with band energies (4 atoms, 243 k-points, bands at 7 k-points): 13 s on 16 vCPUs (AMD EPYC).", "HSE06 single point (4 atoms, 243 k-points): 11 s on 16 vCPUs (AMD EPYC).", "Together these used 6.4 vCPU-minutes."]}}